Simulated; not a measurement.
{"formula": "Rh2InSi", "space_group": "P4/mmm", "property": "optical response and colour of a metal", "method": {"name": "r²SCAN", "program": "dft", "known_error": "In our tests on 21 metals, its reflectance near 633 nm missed the measured one by 4 percentage points in the median, but by 19 to 28 in copper, TiN and AuAl₂, and in an earlier test by 38 in VN."}, "notes": ["The spectrum is that of independent particles, without local fields or spin–orbit coupling. The free electrons' damping isn't calculated, but taken as 0.1 eV. The transitions between bands are smeared by 0.1 eV, and their lifetimes, which would smooth peaks and dips, are left out.", "A reflectance is a flat surface's at normal incidence, and the colour is that of its mirror reflection in daylight. They and ε are means over polarisations. The film is free-standing and has that mean ε, and the sunlight is AM1.5G. The sphere is far smaller than the wavelength, and a value for a range is a mean over photon energy. The dip is the lowest clear local minimum from 390 to 750 nm, and its place is only rough.", "The lowest plasmon is taken as the first energy at which ε₁ rises through zero with an ε₂ under 2, or under 5 if that zero is sharp. The strongest peak of energy loss can lie far higher. Over 8 eV ε₁ often grazes zero, so the plasmon can be many eV wide, and another zero could have counted. Its energy hasn't been tested against measurement."], "values": {"unscreened_plasma_energy_of_free_electrons_eV": 5.24, "least_unscreened_plasma_energy_over_polarisations_eV": 4.83, "polarisation_of_plasmon_and_onset": "along c", "lowest_plasmon_eV": 18.76, "interband_onset_eV": null, "reflectance_percent": {"450 nm": 46, "550 nm": 49, "633 nm": 46, "650 nm": 46}, "permittivity_at_633_nm": {"ε1": 5.9, "ε2": 17}, "dip_in_reflectance": {"wavelength_nm": 720, "reflectance_percent": 45}, "interband_ε2": {"0.5 eV": 23, "0.75 eV": 26, "1 eV": 20, "1.25 eV": 16, "1.5 eV": 14, "2 eV": 17, "3 eV": 12, "5 eV": 7.9}, "colour_CIELAB": {"L*": 75, "a*": -2, "b*": 3, "C*": 4}, "sunlight_absorbed_by_an_opaque_piece_percent": 47, "daylight_through_a_10_nm_film_percent": 26, "width_of_hyperbolic_range_eV": 0.0, "absorption_of_a_small_sphere_in_water_um2_per_um3": {"400 to 700 nm": 14, "700 to 1350 nm": 7.5}, "mean_interband_ε2_from_800_to_2500_nm": 20}, "structure": {"cell": {"a": 2.895, "c": 6.972}, "sites": [["Rh", "2g", 0, 0, 0.2975], ["In", "1c", 0.5, 0.5, 0], ["Si", "1d", 0.5, 0.5, 0.5]], "relaxed_in": "r²SCAN", "starting_structure": "a calculated one from the Alexandria database"}, "ground_state": {"method": "r²SCAN", "program": "dft", "energy_above_hull_meV_per_atom": 38, "magnetic_order": "none"}, "notes_on_the_results": {"notes": ["The free electrons' plasma energy is 5.24 eV (4.8 across c and 6.0 along c). The plasmon is given for light polarised along c, where the crystal conducts best. That polarisation's ε₁ first rises through zero at 1.62 eV, but with an ε₂ of 15 that is too damped to count as a plasmon. The lowest zero that is sharp, or has little loss, is the plasmon at 18.76 eV.", "Up to 8 eV, the mean ε₂ of the transitions between bands has local peaks of 27 at 0.7 eV, 19 at 2.1 eV and 11 at 6.9 eV. For light polarised along c, the ε₂ of the transitions between bands is already over 1 at 0.3 eV, the lowest energy that is looked at, so no onset is given. A clear window, in which it stays under 1 just above the plasmon, is looked for only where the plasmon lies under 5 eV.", "At 633 nm, depending on the polarisation, it reflects 44% across c and 51% along c, a contrast of 7 points.", "The absorption of a small sphere of it in water has no strong, clear peak between 0.5 and 5 eV, but rises to 47 μm² per μm³ by 5 eV. The sphere's plasmon needs ε₁ near −3.5 and a small ε₂.", "From 2.16 eV to 4.35 eV, ε₁ is negative for one polarisation and positive for another, and that is the widest of several such stretches. But to count as hyperbolic it has to be larger in size than ε₂ in both, and no such range is 0.05 eV wide. Within that stretch it comes nearest at 2.80 eV, where ε is 4.5 + 12i across c and −4.1 + 14i along c.", "The remaining notes are on the crystal's structure and ground state.", "Another structure of this formula, one from Alexandria in space group Pmmn, lies 21 meV per atom below the crystal."]}, "run_times": {"this_property": ["r²SCAN single point with independent-particle optics (4 atoms, 968 k-points, 484-point k-mesh for the optics, 55 bands, k·p interpolation between the k-points): 59 s on 4 vCPUs (Intel Xeon)."]}}